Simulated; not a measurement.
{"film": "amorphous Ga₂O₃", "defect": "an oxygen vacancy", "method": "Plane-wave PAW DFT in VASP 6.6.1, with the potentials In_d, Ga_d_GW, Zn, O and H, at 450 eV, in a periodic amorphous cell of about 72 metal atoms, made self-consistent at the one k-point (¼, ¼, ¼). Each run begins with a rough one in PBEsol, which in a charged cell gives a BRMIX warning, as it starts from neutral atoms. Every run is a single point at a structure that r²SCAN relaxed in our DFT code, in a cell that a learned potential had quenched. A defect's structure is a minimum from a search about one site. It needn't be the lowest there, nor its charge the stable one. The cell has one defect for about 100 O, and a uniform background cancels any charge. Its O are matched to the perfect film's by the least movement, which also names any vacant site, and a distance from the defect is from the nearest of that site and its H. r²SCAN and LAK are meta-GGAs, and HSE06 is a screened hybrid. A shift is a core electron's binding energy, as XPS sees it, less its element's mean in the perfect cell. An initial-state shift has no hole, and is that of the depth of r²SCAN's 1s level, for the metals too. A shift with the hole comes from the cost in total energy of taking an electron from one atom's O 1s, In 3d, Ga 2p or Zn 2p shell and out of the cell, while the valence electrons relax, without spin, and the atoms and the other core electrons are held. That cost less the 1s level's depth is set against its mean over eight O, or two atoms of that metal, drawn at random from the perfect cell, and the difference is added to the initial-state shift. A defect's cell is aligned with the perfect one on the levels of the half of the atoms that lie furthest from the defect. The atoms described are any hydroxyl's O, the nearest metal to any H on metal and, where electrons are trapped, the nearby metal or pair of metals whose spheres gain most s electrons in r²SCAN. Beside an H, those must also match the metals that hold the electrons in our DFT code. If that leaves no O or no metal, the most changed one is added, which is that within 4 Å whose 1s level the defect moves most, up or down. In, Ga and Zn count as bonded to O within 2.65, 2.35 and 2.5 Å, and to H within 2.45, 2.2 and 2.25, and H to O within 1.3.", "film's_making": "The film is modelled by 8 cubic, periodic and stoichiometric cells of 180 atoms, with no surface and no hydrogen of their own. A learned potential cooled each from a melt, at 10 K/ps from 1,900 to 700 K, at no pressure. r²SCAN relaxed the cells to zero pressure, though a cube keeps a shear stress of about 1 GPa, and aged them: it put a vacancy (neutral, and +2) or a proton at each O, or a hydride beside each metal atom, relaxed, undid that and relaxed again, and kept any form that was over 0.04 eV lower with no O–O or metal–metal bond. A wider search can still find lower ones. A sputtered or ALD film isn't made so, and its structure may differ.", "known_errors": "An initial-state shift can have the wrong sign beside a defect: in our first 450 or so defects, r²SCAN's hole added 0.4 to 1.0 eV at a hydroxyl, and took 0.3 to 1.0 eV from a metal with trapped electrons, 0.2 ± 0.1 from a hydride's metal and 0.1 ± 0.2 from an O beside a vacancy. Beside a charged defect that was alone, with no free carriers, the shifts would be roughly 0.2 eV higher for each positive charge and lower for each negative one, which can be 100% of them, and that isn't added. The few drawn atoms leave the zero of the shifts with a hole unsure by about 0.04 eV, or 8% of a shift of 0.5 eV. In five defects' cells, a cutoff of 600 eV or four k-points moved r²SCAN's shifts by at most 0.01 eV, or 2% of their mean size. Between gases, such shifts were within about 5% of those of PySCF with all electrons, though each metal had only two or three gases. No larger cell was tried, and no second code has repeated a film.", "lab_check": "Against hydroxyls' measured O 1s shifts in eight crystalline hydroxides and oxyhydroxides, r²SCAN's were 14% (0.16 eV) off on average, mostly too small, which passes our bar of 25%. LAK's and HSE06's were 12% off. In amorphous InGaZnO₄, ZnGa₂O₄ and ZnAl₂O₄, seven separations of O 1s from a metal's line, less the same in that metal's own oxide, were 92% (0.23 eV) off in r²SCAN, which misses that bar, though the sources themselves scatter by 0.1 to 0.3 eV. The shifts of metal–metal bonds in GaSe and InSe had the right sign and were 33% too small, but are too few for a test. No shift at a vacancy or a hydride was checked.", "series": "XPS shifts: oxygen vacancies in amorphous Ga₂O₃", "cell": {"name": "cell 8, site 129", "atoms_with_no_defect": "Ga72 O108", "side_Å": 12.96, "film's_density_g/cm³": 5.26}, "charge": "0", "metals_about_the_vacant_site_in_the_perfect_film": "Ga3", "atoms_within_4_Å_of_the_defect_or_described_below,_by_their_numbers_in_this_cell,_xyz_in_Å": "the vacant site: 0.00 0.00 0.00; Ga 38: 1.03 1.06 -0.65; Ga 16: 0.10 -1.39 -1.20; Ga 32: 0.07 -1.10 1.73; O 79: 0.82 -2.18 0.40; O 104: -0.64 0.56 2.37; O 99: -1.76 -1.13 -1.71; O 151: -1.45 2.43 0.36; O 140: 1.46 -0.92 -2.41; O 73: 0.50 1.68 -2.44; O 128: 2.85 0.71 -0.84; Ga 69: -2.18 1.36 1.72; O 112: 1.35 2.77 0.30; O 160: -3.10 0.26 0.61; Ga 43: -3.02 0.11 -1.26; O 134: 1.41 -0.88 2.95; O 126: -1.24 -2.34 2.19; Ga 0: -0.13 3.41 1.17; Ga 3: 0.87 1.16 3.40; O 101: -0.28 -3.15 -2.00; Ga 51: 3.30 -0.81 -1.96; Ga 50: 2.40 -3.15 0.37; Ga 46: 1.22 0.39 -3.78", "atoms": [{"line": "O 1s of atom 79", "is": "the most changed O within 4 Å", "neighbours_(and_how_many_O_each_metal_has)": "Ga at 1.86 Å (4 O), Ga at 1.87 Å (4 O), Ga at 1.92 Å (4 O)", "from_the_defect_Å": 2.36, "in_the_perfect_film": "Ga at 1.82 Å (4 O), Ga at 1.93 Å (5 O), Ga at 1.95 Å (5 O)", "moved_from_there_Å": 0.2, "initial-state_shift_in_r²SCAN_eV": 0.28, "of_which_the_change_from_the_perfect_film_eV": 0.55, "shift_with_the_hole_eV": {"r²SCAN": 0.06, "LAK": 0.03, "HSE06": 0.06}}, {"line": "Ga 2p of atom 38", "is": "a metal with a share of the trapped electrons", "neighbours": "O at 1.87, 1.96 and 1.98 Å; nearest metal Ga at 2.68 Å", "from_the_defect_Å": 1.61, "in_the_perfect_film": "O at 1.82, 1.85, 1.87 and 1.89 Å; nearest metal Ga at 3.05 Å", "moved_from_there_Å": 0.25, "s_electrons_gained_in_r²SCAN": 0.14, "initial-state_shift_in_r²SCAN_eV": -0.2, "of_which_the_change_from_the_perfect_film_eV": -0.2, "shift_with_the_hole_eV": {"r²SCAN": -0.88, "LAK": -0.87, "HSE06": -0.94}}], "other_atoms_within_4_Å": {"columns": "the atom (and its neighbours), its distance from the defect in Å, its initial-state shift in r²SCAN, and the change in that from the perfect film, in eV", "rows": ["Ga 16 (4 O, was 5 O) 1.84 0.19 0.30", "Ga 32 (4 O, was 5 O) 2.05 0.31 0.52", "O 104 (Ga3) 2.52 0.67 0.52", "O 99 (Ga3) 2.70 0.41 0.17", "O 151 (Ga3) 2.85 0.48 0.02", "O 140 (Ga3) 2.96 -0.33 -0.08", "O 73 (Ga3) 3.00 0.13 -0.27", "O 128 (Ga3) 3.06 -0.85 -0.24", "Ga 69 (4 O) 3.09 0.34 0.14", "O 112 (Ga3) 3.10 0.38 -0.28", "O 160 (Ga3) 3.17 0.18 0.04", "Ga 43 (4 O) 3.27 0.31 0.01", "O 134 (Ga3) 3.39 -0.06 0.10", "O 126 (Ga3) 3.44 0.41 0.18", "Ga 0 (4 O) 3.60 0.17 -0.03", "Ga 3 (5 O) 3.69 0.25 0.09", "O 101 (Ga3) 3.74 0.14 -0.03", "Ga 51 (6 O) 3.93 -0.47 -0.12", "Ga 50 (4 O) 3.98 0.11 0.17", "Ga 46 (5 O) 3.99 0.23 -0.14"]}, "initial-state_shifts_in_r²SCAN_of_the_cell's_107_O": {"mean_change_from_the_perfect_film_of_the_12_within_4_Å_eV": 0.06, "greatest_eV": {"here": 0.68, "at_the_same_sites_in_the_perfect_film": 0.71}, "number_over_+0.8_eV": {"here": 0, "at_the_same_sites_in_the_perfect_film": 0}}, "mean_seconds_for_one_hole_on_16_vCPUs,_with_the_last_two_starting_from_r²SCAN's_orbitals": {"the start in PBEsol": 288, "r²SCAN": 454, "LAK": 433, "HSE06": 2940}, "run_times": ["r²SCAN ground state, with core levels and field gradients, in VASP, 2 runs (179 to 180 atoms): 576 to 736 s each on 16 vCPUs (AMD EPYC).", "single points with a core hole in r²SCAN, then LAK, then HSE06, in VASP, 2 runs (179 atoms): 3,758 to 4,475 s each on 16 vCPUs (AMD EPYC, Intel Xeon).", "LAK ground state, with core levels and field gradients, in VASP (179 atoms): 691 s on 16 vCPUs (Intel Xeon).", "HSE06 ground state, with core levels and field gradients, in VASP (179 atoms): 3,831 s on 16 vCPUs (Intel Xeon)."]}